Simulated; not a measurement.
{"molecule": "Zn(NCO)2", "what": "The cross section and rate for the ionisation of bis(isocyanato)zinc by electrons, with its polarisability, in the gas", "formula": "C2N2O2Zn", "ligands": {"NCO": "isocyanato"}, "about": "Each species is calculated as one molecule in vacuum, in its lowest form found. Molecules are chosen to fill series, and some have never been made.", "series": ["The ions of M(NCO)2, in the gas", "The ions of Zn(NCO)X, in the gas", "The ions of ZnX2, in the gas", "The ions of ZnH₂₋ₙ(NCO)ₙ, in the gas", "The ions of ZnMe₂₋ₙ(NCO)ₙ, in the gas", "The ions of ZnEt₂₋ₙ(NCO)ₙ, in the gas"], "method": {"structure": "The lowest form found of the neutral, a singlet, from starts that the learned potential OrbMol-v2 proposed. It was relaxed in ωB97X-D3(BJ), in PySCF.", "cross_section": "The binary-encounter-Bethe (BEB) model of Kim and Rudd (Phys. Rev. A 50, 3954), a formula with no fitted constant, on the binding and kinetic energies of Hartree–Fock orbitals from PySCF 2.15.1. Those are in def2-TZVP. The level with the largest share (100%) of the orbital that ωB97X-D3(BJ)'s ion lacks is moved to ωB97M-V's vertical ionisation energy, as is any that lies above that, and the others keep Hartree–Fock's energies, which are often too deep. The rates depend strongly on those levels, so they're rougher than the peak. It's the total over all the ions that a collision gives, but leaves out excitation followed by autoionisation. Orbitals of like energies are listed together. Atoms beyond Ne have that basis uncontracted, and SBKJC core potentials, after Huo and Kim (Chem. Phys. Lett. 319, 576). Ionisation from those cores is left out.", "on_G₀W₀'s_levels": "The same sum, on ωB97X-D3(BJ)'s orbitals in that basis, with their binding energies from PySCF's G₀W₀ (density-fitted, by analytic continuation), and with no level moved. Each estimates a band of the photoelectron spectrum, without spin–orbit coupling, though beyond about 20 eV a real band often breaks up into satellites. Levels that DFT puts deeper than 40 eV only keep DFT's energies, and are marked so. A level's make-up is Löwdin's, in the free atoms' orbitals.", "dipole_and_polarisability": "ωB97M-V without its VV10 term, in PySCF, with all electrons in x2c-TZVPPall and diffuse functions. The polarisability is the electronic part alone, from the dipole in small static fields."}, "checks_against_measurements": ["On 13 measured peak cross sections of main-group molecules (etchants, CO2 and halides of Si, Ga, Ge and Sn), BEB on Hartree–Fock's levels is off by a mean of 1.54 Å² (20.6%), and it misses the limits that were set beforehand (20% in values, 50% in their differences, and 85% of those with the right sign). Its mean signed error is -9.8%, and its largest is 3.71 Å². Its differences between related molecules are 38% off, and 10 of the 11 that are clearly not zero have the right sign. On those 13, BEB on G₀W₀'s levels is off by 22.7%, and misses the limits too. On 7 more (alcohols, oxides of nitrogen and C2H2), which are too few to judge, the two are off by 12.5% and 20.6%, or 16.1% and 19.5% with a rough value for SiMe4.", "The rates, and the cross sections away from the peak, aren't checked.", "On 240 measured photoelectron bands up to 20 eV, of 50 small closed-shell molecules with no metal (matched in order), G₀W₀ is off by a mean of 0.24 eV (1.6%) and at most 1.0 eV, which passes the limit of 3% that was set beforehand. On 58 measured first bands of closed shells, many with heavy atoms, G₀W₀ is off by a mean of 0.15 eV (1.3%) and at most 0.5 eV, which passes the limit of 3% that was set beforehand. Radicals' aren't checked.", "On 16 measured polarisabilities (of hydrides, halides, three metallocenes and OsO4), ωB97M-V is off by a mean of 0.31 Å³ (3.6%), which passes the limit of 6% that was set beforehand, as do its trends. It had no case like this one, so this counts as unchecked."], "vertical_ionisation_energy_eV": {"ωB97M-V": 10.94, "PBE0-D3(BJ)": 10.42, "r²SCAN-D4": 10.07, "B2GP-PLYP-D3(BJ)": 10.77, "CCSD(T)": 10.98}, "Hartree–Fock_orbitals_[binding_eV,kinetic_eV,electrons]": [[11.9, 56.4, 4, "moved to the ionisation energy"], [12.3, 49.2, 4], [17.4, 48.0, 8], [18.0, 102.8, 2], [18.4, 57.4, 2], [19.8, 84.8, 2], [20.0, 68.6, 2], [23.7, 299.1, 8], [24.5, 222.1, 2], [33.6, 60.7, 4], [39.5, 74.8, 4], [108.2, 151.1, 6], [160.4, 79.1, 2], [309.9, 435.9, 4], [423.9, 601.8, 4], [560.5, 794.4, 4]], "BEB_cross_section_Å²": {"12 eV": 0.156, "15 eV": 0.948, "20 eV": 2.5, "30 eV": 5.68, "50 eV": 8.94, "70 eV": 10.2, "100 eV": 10.5, "200 eV": 9.27, "500 eV": 6.04, "1000 eV": 3.86}, "its_peak": {"eV": 98, "Å²": 10.5}, "BEB_rate_coefficient_for_Maxwellian_electrons_m³_per_s": {"kT = 2 eV": {"value": 1.3e-16, "with_the_methods'_highest_and_lowest_ionisation_energies": [1.3e-16, 2e-16]}, "kT = 3 eV": {"value": 1.3e-15, "with_the_methods'_highest_and_lowest_ionisation_energies": [1.2e-15, 1.6e-15]}, "kT = 5 eV": {"value": 9.4e-15, "with_the_methods'_highest_and_lowest_ionisation_energies": [9.3e-15, 1.1e-14]}, "kT = 10 eV": {"value": 5.7e-14, "with_the_methods'_highest_and_lowest_ionisation_energies": [5.6e-14, 6.1e-14]}}, "on_G₀W₀'s_levels": {"G₀W₀_levels_[binding_eV,kinetic_eV,electrons,make-up]": [[11.1, 64.1, 4, "56% N 2p, 38% O 2p"], [11.6, 52.3, 4, "57% N 2p, 40% O 2p"], [15.8, 59.8, 4, "40% O 2p, 34% C 2p"], [15.8, 109.9, 2, "27% N 2p, 21% Zn 3d"], [15.9, 45.4, 2, "39% O 2p, 38% C 2p"], [15.9, 79.6, 2, "31% O 2p, 29% C 2p"], [16.5, 60.7, 2, "38% N 2p, 37% O 2p"], [17.4, 93.2, 2, "60% O 2p, 21% O 2s"], [17.7, 71.6, 2, "34% O 2p, 27% N 2p"], [19.0, 294.4, 8, "96% Zn 3d"], [20.5, 167.2, 2, "53% Zn 3d, 33% N 2p"], [28.8, 62.1, 4, "46% N 2s, 28% C 2p"], [33.7, 76.0, 4, "55% O 2s"], [92.4, 150.4, 6, "100% Zn 3p", "DFT's"], [139.7, 78.7, 2, "99% Zn 3s", "DFT's"], [283.2, 435.2, 4, "99% C 1s", "DFT's"], [392.7, 601.3, 4, "100% N 1s", "DFT's"], [524.0, 793.7, 4, "100% O 1s", "DFT's"]], "BEB_cross_section_Å²": {"12 eV": 0.169, "15 eV": 0.994, "20 eV": 2.97, "30 eV": 6.46, "50 eV": 10.0, "70 eV": 11.3, "100 eV": 11.7, "200 eV": 10.4, "500 eV": 6.8, "1000 eV": 4.35}, "its_peak": {"eV": 98, "Å²": 11.7}, "BEB_rate_coefficient_for_Maxwellian_electrons_m³_per_s": {"kT = 2 eV": 1.4e-16, "kT = 3 eV": 1.4e-15, "kT = 5 eV": 1.1e-14, "kT = 10 eV": 6.4e-14}, "agreement": "Its first level, at 11.09 eV, is 1% above ωB97M-V's vertical ionisation energy. Its peak is 11% above that on Hartree–Fock's levels, and its rate at kT = 3 eV is 13% above theirs."}, "in_ωB97M-V": {"dipole_moment_D": 0.58, "mean_polarisability_Å³": 9.44}, "atoms_in_ωB97X-D3(BJ)_Å": "Zn 0.000 0.000 0.000; O 0.732 -0.318 -3.994; C 0.632 -0.092 -2.850; N 0.559 0.173 -1.686; O -1.710 -0.804 3.613; C -1.120 -0.467 2.660; N -0.492 -0.097 1.712", "run_times": ["ωB97X-D3(BJ) relaxations of a neutral species, with its vibrations, and its single points in four functionals and with spin–orbit coupling, and its ions at that structure, its Hartree–Fock orbitals and its dipole in small fields, in PySCF (7 atoms): 409 s on 8 vCPUs (Intel Xeon).", "ωB97X-D3(BJ) single points of a neutral and its cation, with the neutral's Hartree–Fock orbitals and G0W0 levels, in PySCF (7 atoms): 61 s on 4 vCPUs (AMD EPYC)."]}